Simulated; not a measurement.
{"formula": "Ba2Fe2AlF11", "space_group": "P3_2", "property": "electric field gradients and quadrupole couplings", "method": {"name": "r²SCAN+U (U = 2.5 eV on Fe)", "program": "dft", "known_error": "In our tests on 74 crystals, none a known magnet or with a U, 83 quadrupole couplings lay typically 10% from the measured ones, but small ones can be far off, and in four salts with nearly degenerate d orbitals Fe's Mössbauer splittings were mostly 1.6 to 3 times too large."}, "notes": ["The gradients are for atoms at rest. Vzz is the tensor's principal value of largest size. A coupling is the size of eQVzz/h, for the isotope's tabulated quadrupole moment Q (Stone, IAEA, INDC(NDS)-0833, 2021). A site's number counts its element's sites in the structure's order.", "The gradients are those of the magnetic state, whose order, uneven filling of the orbitals or slight distortion can give a site a gradient or an asymmetry that the structure's symmetry forbids. Where it makes a site's atoms differ, the largest is given. An NQR line leaves out the hyperfine field of that order, which would split it.", "The remaining notes are on the crystal's structure and ground state.", "In our tests on five chlorides and bromides, the gap in r²SCAN with a U was up to 1.5 eV too narrow. We have tested no fluoride, whose gap may be several eV too narrow.", "r²SCAN+U can choose the wrong magnetic order, or give one to a crystal that really has none."], "caution": "Some of these results are doubtful; see the notes after them.", "structure": {"cell": {"a": 7.352, "c": 14.194}, "sites": [["Ba", "3a", 0.0085, 0.1377, 0], ["Ba", "3a", 0.1602, 0.5105, 0.5326], ["Fe", "3a", 0.0204, 0.6798, 0.1165], ["Fe", "3a", 0.439, 0.1385, 0.6095], ["Al", "3a", 0.4995, 0.1729, 0.1276], ["F", "3a", 0.0069, 0.7534, 0.9761], ["F", "3a", 0.0071, 0.6076, 0.2571], ["F", "3a", 0.0908, 0.421, 0.841], ["F", "3a", 0.1383, 0.0453, 0.8213], ["F", "3a", 0.1544, 0.3626, 0.3111], ["F", "3a", 0.1539, 0.5191, 0.0795], ["F", "3a", 0.296, 0.2385, 0.1409], ["F", "3a", 0.4118, 0.0711, 0.0152], ["F", "3a", 0.4131, 0.2709, 0.4639], ["F", "3a", 0.5498, 0.225, 0.7554], ["F", "3a", 0.5635, 0.2524, 0.2501]], "relaxed_in": "r²SCAN+U (U = 2.5 eV on Fe)", "starting_structure": "a calculated one from the Materials Project"}, "values": {"sites": {"Ba1": {"Vzz_1e21_V_per_m2": -8.34, "asymmetry": 0.72, "isotope": "137Ba", "quadrupole_coupling_size_MHz": 47.6, "highest_NQR_line_MHz": 25.8}, "Ba2": {"Vzz_1e21_V_per_m2": -9.26, "asymmetry": 0.85, "isotope": "137Ba", "quadrupole_coupling_size_MHz": 52.9, "highest_NQR_line_MHz": 29.4}, "Fe1": {"Vzz_1e21_V_per_m2": 12.9, "asymmetry": 0.78}, "Fe2": {"Vzz_1e21_V_per_m2": 16.6, "asymmetry": 0.73}, "Al": {"Vzz_1e21_V_per_m2": 1.35, "asymmetry": 0.68, "Vzz_axis": "towards a neighbouring F", "isotope": "27Al", "quadrupole_coupling_size_MHz": 4.78, "highest_NQR_line_MHz": 1.33}, "F1": {"Vzz_1e21_V_per_m2": -2.9, "asymmetry": 0.86}, "F2": {"Vzz_1e21_V_per_m2": -5.49, "asymmetry": 0.43}, "F3": {"Vzz_1e21_V_per_m2": 4.99, "asymmetry": 0.48}, "F4": {"Vzz_1e21_V_per_m2": 3.78, "asymmetry": 0.16}, "F5": {"Vzz_1e21_V_per_m2": 4.57, "asymmetry": 0.14}, "F6": {"Vzz_1e21_V_per_m2": 4.26, "asymmetry": 0.22}, "F7": {"Vzz_1e21_V_per_m2": 5.29, "asymmetry": 0.11}, "F8": {"Vzz_1e21_V_per_m2": 7.14, "asymmetry": 0.31}, "F9": {"Vzz_1e21_V_per_m2": 5.24, "asymmetry": 0.74}, "F10": {"Vzz_1e21_V_per_m2": 5.9, "asymmetry": 0.52}, "F11": {"Vzz_1e21_V_per_m2": -5.02, "asymmetry": 0.82}}}, "ground_state": {"method": "r²SCAN+U", "program": "dft", "energy_above_hull_meV_per_atom": 27, "magnetic_order": "ferrimagnetic", "kind_of_order_is_decided_in_this_method": false}, "notes_on_the_results": {"notes": ["By Löwdin's projections, Al's p orbital along the axis of Vzz holds 0.38 electrons, and the two across it 0.38 each on average. These counts move charge from anions to cations, so they compare only between sites with like neighbours, and to about 0.03 electron. In our tests an imbalance of under 0.2 electron followed the gradient poorly.", "Where the asymmetry is near 1, Vzz's sign and axis say little.", "The remaining notes are on the crystal's structure and ground state.", "The magnetic order is undecided, since the lowest states are too close to rank with confidence.", "The gap depends on the order: in r²SCAN+U and on the same k-points, another state, with opposed spins and no net moment, has a gap that is 0.09 eV wider.", "The electrons with a U may settle in several states, and this is the lowest that a search found in this cell."]}, "run_times": {"this_property": ["r²SCAN+U single point with electric field gradients (48 atoms, 72 k-points, spin-polarised): 9.5 min on 16 vCPUs (Intel Xeon).", "r²SCAN+U single point (48 atoms, 72 k-points, spin-polarised): 12 min on 16 vCPUs (Intel Xeon).", "Together these used 5.8 vCPU-hours."]}}